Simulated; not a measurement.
{"title": "HF breaking the last Ge–N back bond of (*N)GeF₃, on β-Si₃N₄(0001) with 6.0 NH₂ and 6.0 NH per nm² (after 2 HF)", "sort": "cleavage of the last back bond", "process": "chemical etching, by neutral molecules or atoms in a vacuum, with no ions, light or solvent", "equation": "(*N)GeF₃ + HF(g) → *NH + GeF₄(g)", "notation": "A star marks an atom that is bound to the rest of the solid, a dot a dangling bond, and (g) one molecule or atom in the gas.", "surface": "β-Si₃N₄(0001) with 6.0 NH₂ and 6.0 NH per nm². Ge took the place of the reacting Si atom. On the reacting Ge atom, F took the place of NH₂. The surface had already been through (*N)₂(*NH)GeF + HF(g) → (*N)₂GeF₂···*NH₂. Then came (*N)₂GeF₂ + HF(g) → (*N)GeF₃···*NH. Each earlier step gave the lowest such product that a search found, whatever its barrier. In the form from which the energies count, the reacting atom also has dative bonds to two *NH₂, which the step's equation leaves out.", "molecules": ["HF, hydrogen fluoride"], "series": [{"series": "A molecule breaks one of a surface atom's bonds (the proton's relay: none; the surface: β-Si₃N₄(0001) with 6.0 NH₂ and 6.0 NH per nm²; the site: 1; the bond: to *N (a back bond); the atom's end groups: F₃; the atom's bonds to the solid: 1; the earlier steps: 2 × HF; the reacting element: Ge)", "what_changes": "the etchant", "here": "HF"}, {"series": "A molecule breaks one of a surface atom's bonds (the etchant: HF; the surface: β-Si₃N₄(0001) with 6.0 NH₂ and 6.0 NH per nm²; the site: 1; the bond: to *N (a back bond); the atom's end groups: F₃; the atom's bonds to the solid: 1; the earlier steps: 2 × HF; the reacting element: Ge)", "what_changes": "the proton's relay", "here": "none"}, {"series": "A molecule breaks one of a surface atom's bonds (the etchant: HF; the proton's relay: none; the surface: β-Si₃N₄(0001) with 6.0 NH₂ and 6.0 NH per nm²; the site: 1; the bond: to *N (a back bond); the atom's end groups: F₃; the atom's bonds to the solid: 1; the earlier steps: 2 × HF)", "what_changes": "the reacting element", "here": "Ge"}, {"series": "A molecule breaks one of a surface atom's bonds (the etchant: HF; the proton's relay: none; the surface: β-Si₃N₄(0001) with 6.0 NH₂ and 6.0 NH per nm²; the site: 1; the atom's end groups at first: F; the reacting element: Ge; the kind of bond: one to the solid; the earlier steps' gas: HF)", "what_changes": "the number of earlier steps on that atom", "here": "2, (*N)GeF₃, bond to *N (a back bond)"}], "method": {"slab": "The slab was cut from the bulk crystal, with five atomic planes. Its lowest layers are held at the bulk's places, and their cut bonds are capped with H. Its top was annealed with the learned potential PET-MAD-S 1.6, and r²SCAN+rVV10 then chose among several forms. For this record DFT relaxed all but the 60 held atoms of the slab's 161 (GeSi₄₄N₆₈H₄₅F₃), in a periodic cell of 13.16 by 13.16 Å at 120° (1.50 nm²) that is 25 Å high. The cell's sides and the held atoms' places were set beforehand, with our DFT code, another plane-wave PAW code.", "dft": "Plane-wave PAW DFT in VASP 6.6.1, with a cutoff of 500 eV, the Γ point alone, Gaussian smearing of 0.01 eV and a dipole correction. Each gas is one molecule in a box, at the same cutoff. The PAW datasets are VASP's F_GW_new, Ge_d, H_GW, N_GW_new and Si, whose projectors are applied in real space on slabs. Structures were converged on r²SCAN+rVV10's own forces, to 0.03 eV/Å unless a doubt says otherwise, by our optimiser, in which a learned potential only chooses the next point. Each energy is then a single point from a fresh start, with its total moment held at a whole number. Where a closed shell on a slab had orbitals that polarise easily, or a narrow gap, a start with opposed moments was tried too, and a triplet if that won, if the gap was narrow or, in r²SCAN+rVV10, if one atom had filled and empty levels close together. A molecule with a small gap was tried at other total moments. Other methods began from r²SCAN+rVV10's moments, and on a slab kept an open shell's total. The lowest state is given, and that search can miss a lower one. The values in HSE06-D3(BJ), rev-vdW-DF2 and RPBE are such single points on r²SCAN+rVV10's structures, and not those methods' own minima or saddles. RPBE has no dispersion term, so can put a state that dispersion binds, as it does a large adsorbed molecule, far too high. The values on a finer k-mesh are single points on the same structures. Short launches in RPBE start each run, seed its spins, and print the charges of r²SCAN+rVV10's orbitals, which they then hold still. Their energies and forces, of which VASP can warn, aren't used. HSE06's exact exchange is on VASP's coarser grid (PRECFOCK = Fast), which by an estimate puts about 1% of such cases off by 0.02 to 0.05 eV, or over 10% of a small value.", "search": "Paths were searched with the potential PET-MAD (PET-MAD-S 1.6, learned from r²SCAN without spin), with D3(BJ) added. From 1 choice of reacting atoms it relaxed 151 poses with the bonds half made, tried to climb from 1 of them to saddles, and drove the bonds from 16 other starts, and found 17 paths, repeats included. 3 of the lowest paths were then tried in DFT. The record gives one that runs downhill from the gas if there is one, and otherwise the lowest, preferring those without side reactions. Each saddle has a negative curvature in DFT, and was followed down on both sides. A lower path, or another reaction altogether, may exist. Any barrier between the gas and the path's start wasn't searched for in DFT. Beside those counts, a second search from 21 new starts, with another learned potential, offered DFT two further paths. The path that is given came from it. The lowest product was also sought by a second search, from new starts. Adsorbed forms were then sought again, by 113 relaxations on PET-MAD, this time also keeping those in which a proton passes to a base. Some began on the nearby NH₂ groups, which was only tried for hydrogen halides. DFT relaxed 2 of the new forms.", "clusters": "A value “on a cluster” is the slab's in HSE06-D3(BJ), plus the named method's less HSE06-D3(BJ)'s on H20F4GeN6Si5, which is cut from each structure around the reacting atoms, with H on its 12 cut bonds. A gas is its own cluster. Those runs are PySCF's, all-electron and scalar-relativistic (X2C), with density fitting and no counterpoise correction. The functionals are in x2c-TZVPPall with added diffuse functions, and the VV10 and rVV10 terms are evaluated on densities that were converged without them. Whatever the cluster leaves out, such as most of a molecule's binding by dispersion, stays the hybrid's. As a test of the cut, the change from r²SCAN+rVV10 to HSE06-D3(BJ) in the barrier differs by 0.00 eV between cluster and slab, or 0% of that value. In six steps of deposition, ωB97M-V's values on a cluster lay a mean 0.07 eV (6%) from its values on the whole slab in our DFT code, mostly binding more, and 0.19 eV (25%) for one adsorption.", "zero_point_terms": "They are harmonic, from the vibrations of 17 atoms at and around the reacting bonds, with all the others held. DFT's are from central differences of 0.03 Å, which soften the turning of an X–H, so that a free H₂'s or HF's reads up to about 200i cm⁻¹. "}, "known_errors": ["Where 17 saddles from the same search were set against experiments, mostly for small molecules on silicon and metals, r²SCAN+rVV10's energy from the gas was off by 0.38 eV on average (70% of their mean size), and too low in 16. Against seven measured activation energies of eliminations from silanes, halodisilanes and germanes in the gas, r²SCAN+rVV10 with zero-point terms was off by 0.18 eV on average (8%), and missed our mark on the changes between like reactions (0.28 eV off, or about 100% of their mean size). On those molecules ωB97M-V (7%) and CCSD(T) (5%) met our marks. The highest step of one atom's removal didn't predict the measured activation energies of eight whole etches of Si and SiO₂, and missed our mark. Three of those, all by halogens or their atoms, had a stage for which no path to a stable product was found, and the other five were off by 0.8 eV on average (about 80%). These checks, and any counts of repeated searches, are from calculations in our DFT code, another code. The quickest 26 of 28 steps that were searched afresh in both codes had the same sort of outcome, though in one a search found only a part of the path. Their r²SCAN+rVV10 barriers and other energies differed by a mean 0.018 eV (under 2%), and by at most 0.05 eV but for two reaction energies (0.13 and 0.28 eV), whose searches probably found different products. The other 2 weren't compared.", "In a random 44 steps with a whole barrier, a harder search from another seed moved that by a mean 0.04 eV (3%), and lowered no highest saddle by over 0.05 eV, but in two it found only a barrier 0.3 or 0.5 eV (5 or 48%) higher. Of eight with a partial or stray path, it lowered one by 1.05 eV (75% of those barriers' mean). Of 11 with no barrier, it gave a saddle in one. ", "Energies are electronic ones, extrapolated to no smearing, with no zero-point, thermal or entropy terms and no spin–orbit coupling. They hold for this slab and coverage, and the slab's size wasn't varied for this case.", "A lower adsorbed form may still lie nearby. ", "A surface that earlier steps prepared may not be in its lowest form. "], "doubts": ["The crystal's own narrow channels run straight through the slab, to its held back.", "Some of these results are doubtful; see the notes after them."], "reacting_bonds": {"mechanism_searched": "The reacting Ge atom gains F, and the N atom from which it parts gains H.", "site_and_mechanism": "directly", "bonds_to_form": ["Ge85–F162", "N94–H163"], "bonds_to_break": ["F162–H163", "Ge85–N94"], "bonds_free_to_break_or_stay": ["Ge85–N79", "Ge85–N99"]}, "outcome": "Two saddles were found on the path.", "values": [{"quantity": "barrier", "definition": "The energy of saddle 1 less that of the path's start. It's the path's largest rise from a minimum to a later saddle.", "eV": {"r²SCAN+rVV10": 1.64, "HSE06-D3(BJ)": 1.73, "rev-vdW-DF2": 1.6, "RPBE": 1.47, "ωB97M-V on a cluster": 1.61, "r²SCAN+rVV10 on a finer k-mesh": 1.64}, "agreement": "The slab's 3 methods with dispersion span 0.13 eV, or 8% of r²SCAN+rVV10's value.", "zero_point_term_to_add_eV": {"r²SCAN+rVV10": -0.09}}, {"quantity": "saddle's energy from the gas", "definition": "The energy of saddle 1 less that of the reactants apart. It's negative where the saddle lies below the gas's level.", "eV": {"r²SCAN+rVV10": 0.89, "HSE06-D3(BJ)": 1.09, "rev-vdW-DF2": 0.93, "RPBE": 1.14, "ωB97M-V on a cluster": 1.03, "r²SCAN+rVV10 on a finer k-mesh": 0.89}, "agreement": "The slab's 3 methods with dispersion agree on the sign, and span 0.20 eV, or 22% of r²SCAN+rVV10's value. RPBE, without dispersion, has the same sign as r²SCAN+rVV10.", "zero_point_term_to_add_eV": {"r²SCAN+rVV10": -0.04}}, {"quantity": "reverse barrier", "definition": "The energy of saddle 1 less that of the path's end. It's the largest such rise on the way back from the path's end.", "eV": {"r²SCAN+rVV10": 1.85, "HSE06-D3(BJ)": 1.87, "rev-vdW-DF2": 1.76, "RPBE": 1.89, "ωB97M-V on a cluster": 1.89, "r²SCAN+rVV10 on a finer k-mesh": 1.85}, "agreement": "The slab's 3 methods with dispersion span 0.11 eV, or 6% of r²SCAN+rVV10's value.", "zero_point_term_to_add_eV": {"r²SCAN+rVV10": -0.11}}, {"quantity": "adsorption energy", "definition": "The energy of the path's start less that of the reactants apart. It's negative where the gas binds, before it reacts. Only places near the reacting sites were searched.", "eV": {"r²SCAN+rVV10": -0.75, "HSE06-D3(BJ)": -0.64, "rev-vdW-DF2": -0.67, "RPBE": -0.33, "ωB97M-V on a cluster": -0.58, "r²SCAN+rVV10 on a finer k-mesh": -0.75}, "agreement": "The slab's 3 methods with dispersion agree on the sign, and span 0.11 eV, or 15% of r²SCAN+rVV10's value. RPBE, without dispersion, has the same sign as r²SCAN+rVV10.", "zero_point_term_to_add_eV": {"r²SCAN+rVV10": 0.05}}, {"quantity": "reaction energy", "definition": "The energy of the products apart less that of the reactants apart. It's negative where the step releases energy. The surface after was relaxed from this path's end, and may not be in its lowest form.", "eV": {"r²SCAN+rVV10": 0.68, "HSE06-D3(BJ)": 0.63, "rev-vdW-DF2": 0.56, "RPBE": -0.29, "ωB97M-V on a cluster": 0.62, "r²SCAN+rVV10 on a finer k-mesh": 0.69}, "agreement": "The slab's 3 methods with dispersion agree on the sign, and span 0.12 eV, or 18% of r²SCAN+rVV10's value. RPBE, without dispersion, has the opposite sign to r²SCAN+rVV10.", "zero_point_term_to_add_eV": {"r²SCAN+rVV10": 0.04}}, {"quantity": "reaction energy before anything leaves", "definition": "The energy of the path's end less that of the reactants apart.", "eV": {"r²SCAN+rVV10": -0.96, "HSE06-D3(BJ)": -0.78, "rev-vdW-DF2": -0.83, "RPBE": -0.75, "ωB97M-V on a cluster": -0.86, "r²SCAN+rVV10 on a finer k-mesh": -0.96}, "agreement": "The slab's 3 methods with dispersion agree on the sign, and span 0.18 eV, or 19% of r²SCAN+rVV10's value. RPBE, without dispersion, has the same sign as r²SCAN+rVV10.", "zero_point_term_to_add_eV": {"r²SCAN+rVV10": 0.07}}, {"quantity": "desorption energy of what leaves", "definition": "The energy of the products apart less that of the path's end. It includes the surface's relaxation afterwards, and no barrier to it was searched for.", "eV": {"r²SCAN+rVV10": 1.64, "HSE06-D3(BJ)": 1.41, "rev-vdW-DF2": 1.39, "RPBE": 0.46, "ωB97M-V on a cluster": 1.47, "r²SCAN+rVV10 on a finer k-mesh": 1.65}, "agreement": "The slab's 3 methods with dispersion agree on the sign, and span 0.25 eV, or 15% of r²SCAN+rVV10's value. RPBE, without dispersion, has the same sign as r²SCAN+rVV10.", "zero_point_term_to_add_eV": {"r²SCAN+rVV10": -0.03}}], "rate_constants": {"about": "log₁₀ of rates in s⁻¹ over one saddle at one site, by harmonic transition-state theory. Each takes its method's energies, and r²SCAN+rVV10's quantum vibrations of the atoms that the zero-point terms cover, with those under 50 cm⁻¹ raised to that. The spread is that of the methods with dispersion. It isn't the whole error, since tunnelling, other paths, anharmonic motion and the other atoms' entropy are left out. None is given where a barrier is too low for the theory, or from a molecule that the method binds by under 3kT. They haven't been checked against measurements, and aren't rates of growth or etching.", "tables": [{"of": "From the gas over saddle 1. It's for a free site and an ideal gas at 1 Torr, and holds while adsorbed molecules mostly desorb again. None is given where they would mostly fill the site. ", "rates": [{"celsius": 25, "log10_per_second": {"r²SCAN+rVV10": null, "HSE06-D3(BJ)": null, "rev-vdW-DF2": null, "RPBE": -15.0, "ωB97M-V on a cluster": -13.2}}, {"celsius": 250, "log10_per_second": {"r²SCAN+rVV10": -4.6, "HSE06-D3(BJ)": -6.5, "rev-vdW-DF2": -5.0, "RPBE": -7.0, "ωB97M-V on a cluster": -6.0}, "spread_in_decades": 1.9}, {"celsius": 600, "log10_per_second": {"r²SCAN+rVV10": -1.2, "HSE06-D3(BJ)": -2.3, "rev-vdW-DF2": -1.4, "RPBE": -2.6, "ωB97M-V on a cluster": -2.0}, "spread_in_decades": 1.1}]}, {"of": "From the path's start over saddle 1. The molecule can desorb instead, so this doesn't rank gases by how readily they react. ", "rates": [{"celsius": 25, "log10_per_second": {"r²SCAN+rVV10": -13.1, "HSE06-D3(BJ)": -14.7, "rev-vdW-DF2": -12.4, "RPBE": -10.2, "ωB97M-V on a cluster": -12.7}, "spread_in_decades": 2.3}, {"celsius": 250, "log10_per_second": {"r²SCAN+rVV10": -1.5, "HSE06-D3(BJ)": -2.4, "rev-vdW-DF2": -1.1, "RPBE": 0.1, "ωB97M-V on a cluster": -1.3}, "spread_in_decades": 1.3}, {"celsius": 600, "log10_per_second": {"r²SCAN+rVV10": 4.7, "HSE06-D3(BJ)": 4.2, "rev-vdW-DF2": 5.0, "RPBE": 5.7, "ωB97M-V on a cluster": 4.9}, "spread_in_decades": 0.8}]}, {"of": "Backwards from the path's end over saddle 1. The molecule can desorb instead, so this doesn't rank gases by how readily they react. ", "rates": [{"celsius": 25, "log10_per_second": {"r²SCAN+rVV10": -16.6, "HSE06-D3(BJ)": -16.9, "rev-vdW-DF2": -15.1, "RPBE": -17.2, "ωB97M-V on a cluster": -17.2}, "spread_in_decades": 2.1}, {"celsius": 250, "log10_per_second": {"r²SCAN+rVV10": -3.8, "HSE06-D3(BJ)": -4.0, "rev-vdW-DF2": -3.0, "RPBE": -4.1, "ωB97M-V on a cluster": -4.1}, "spread_in_decades": 1.1}, {"celsius": 600, "log10_per_second": {"r²SCAN+rVV10": 3.0, "HSE06-D3(BJ)": 2.9, "rev-vdW-DF2": 3.5, "RPBE": 2.8, "ωB97M-V on a cluster": 2.8}, "spread_in_decades": 0.7}]}]}, "notes": ["Where two minima follow each other on the path, the saddle between them wasn't located. They can differ in conformation or in bonding.", "A separate search over sites and conformers found no product of this equation alone that lies more than 0.05 eV below this path's."], "states": {"about": "All of these are r²SCAN+rVV10's, unless a key names another method. An atom's number is its place in the cell, and a bonded neighbour is any atom within about 1.3 times the sum of the covalent radii, which at a saddle can be a mere contact. Energies count from the surface before the step, with any arriving gas far away. An imaginary wavenumber is from DFT's curvature along a direction that the optimiser's model gave, so its size is roughly a lower limit. Stiff vibrations are the harmonic ones above 1300 cm⁻¹, of the atoms around the reacting bonds alone. A slab's gap and edges are those of the whole thin slab at its k-points, surface states and underside included, so they aren't the material's own. Where a molecule has no bound empty level, its LUMO is a state of its box. The dipole is the whole cell's, and is positive where its positive end is on top. Bader's charges are from VASP's smooth valence density, in basins that critic2 found, and in tests lay up to 0.23 e from those of our DFT code (about 6% of Si's, and 10% of H's). ", "in_order": [{"state": "the surface before the step", "is": "a minimum", "lengths_Å": {"Ge85–N94": 1.87, "Ge85–N79": 3.63, "Ge85–N99": 2.23}, "stiff_vibrations_per_cm": [1561, 3262, 3372, 3415], "bonded_neighbours_Å": {"N79": "H161 1.02, Si43 1.69, Si67 1.71", "Ge85": "F158 1.78, F157 1.79, F160 1.80, N94 1.87, N148 2.10, N99 2.23", "N94": "Si91 1.70, Si88 1.72, Ge85 1.87", "N99": "H159 1.03, H132 1.03, Si72 1.79, Ge85 2.23"}, "bader_charges_e": {"N79": -2.04, "Ge85": 2.51, "N94": -2.09, "N99": -1.64}, "gap_eV": {"r²SCAN+rVV10": 4.16, "HSE06-D3(BJ)": 4.78}, "band_edges_from_the_vacuum_eV": {"r²SCAN+rVV10": {"highest_filled": -5.26, "lowest_empty": -1.1}, "HSE06-D3(BJ)": {"highest_filled": -5.87, "lowest_empty": -1.1}}, "dipole_e_Å": -0.09, "angles_deg": {"Ge85–N99–Si72": 153}}, {"state": "the arriving gas", "is": "a molecule of HF", "lengths_Å": {"F162–H163": 0.92}, "stiff_vibrations_per_cm": [4055], "bonded_neighbours_Å": {"F162": "H163 0.92", "H163": "F162 0.92"}, "bader_charges_e": {"F162": -0.77, "H163": 0.77}, "homo_lumo_gap_eV": {"r²SCAN+rVV10": 9.72, "HSE06-D3(BJ)": 10.73}}, {"state": "the path's start", "is": "a minimum", "energy_eV": -0.75, "lengths_Å": {"Ge85–F162": 4.06, "N94–H163": 3.07, "F162–H163": 1.05, "Ge85–N94": 1.88, "Ge85–N79": 3.64, "Ge85–N99": 2.24}, "stiff_vibrations_per_cm": [1567, 1799, 3269, 3379, 3445], "bonded_neighbours_Å": {"N79": "H161 1.02, Si43 1.69, Si67 1.71", "Ge85": "F157 1.78, F158 1.78, F160 1.80, N94 1.88, N148 2.09, N99 2.24", "N94": "Si88 1.70, Si91 1.71, Ge85 1.88", "N99": "H159 1.03, H132 1.03, Si72 1.79, Ge85 2.24", "F162": "H163 1.05", "H163": "F162 1.05"}, "bader_charges_e": {"N79": -2.04, "Ge85": 2.51, "N94": -2.09, "N99": -1.64, "F162": -0.81, "H163": 0.68, "sum over the atoms from the gas": -0.13}, "gap_eV": {"r²SCAN+rVV10": 4.24, "HSE06-D3(BJ)": 4.91}, "dipole_e_Å": -0.29}, {"state": "saddle 1", "is": "a saddle", "energy_eV": 0.89, "lengths_Å": {"Ge85–F162": 2.24, "N94–H163": 1.32, "F162–H163": 1.15, "Ge85–N94": 1.85, "Ge85–N79": 3.94, "Ge85–N99": 3.07}, "angles_deg": {"H163–F162–Ge85": 65, "N94–Ge85–F162": 70, "N79–Ge85–F162": 137, "N99–Ge85–F162": 120, "F162–H163–N94": 147, "Ge85–N94–H163": 78}, "imaginary_wavenumber_per_cm": 695, "stiff_vibrations_per_cm": [1334, 1564, 1699, 3464, 3560, 3567], "bonded_neighbours_Å": {"N79": "H161 1.01, Si43 1.69, Si67 1.70", "Ge85": "F158 1.71, F157 1.73, F160 1.74, F162 2.24, N94 1.85", "N94": "H163 1.32, Si91 1.83, Si88 1.83, Ge85 1.85", "N99": "H159 1.01, H132 1.01, Si72 1.72", "F162": "H163 1.15, Ge85 2.24", "H163": "F162 1.15, N94 1.32"}, "bader_charges_e": {"N79": -2.02, "Ge85": 2.52, "N94": -1.91, "N99": -1.69, "F162": -0.76, "H163": 0.6}, "gap_eV": {"r²SCAN+rVV10": 3.4, "HSE06-D3(BJ)": 4.37}, "dipole_e_Å": -0.01, "other_bonds_since_the_reactants": "Ge85–N148 parted"}, {"state": "intermediate 1", "is": "a minimum", "energy_eV": 0.04, "lengths_Å": {"Ge85–F162": 1.79, "N94–H163": 1.03, "F162–H163": 2.1, "Ge85–N94": 1.94, "Ge85–N79": 4.14, "Ge85–N99": 3.2}, "other_bonds_since_the_reactants": "Ge85–N148 parted"}, {"state": "intermediate 2", "is": "a minimum", "energy_eV": 0.04, "lengths_Å": {"Ge85–F162": 1.8, "N94–H163": 1.03, "F162–H163": 2.1, "Ge85–N94": 1.95, "Ge85–N79": 4.14, "Ge85–N99": 3.19}, "other_bonds_since_the_reactants": "Ge85–N148 parted"}, {"state": "saddle 2", "is": "a saddle", "energy_eV": 0.83, "lengths_Å": {"Ge85–F162": 1.71, "N94–H163": 1.03, "F162–H163": 2.23, "Ge85–N94": 2.88, "Ge85–N79": 4.52, "Ge85–N99": 3.57}, "angles_deg": {"H163–F162–Ge85": 84, "N94–Ge85–F162": 75, "N79–Ge85–F162": 116, "N99–Ge85–F162": 128, "F162–H163–N94": 124, "Ge85–N94–H163": 68}, "stiff_vibrations_per_cm": [1519, 3368, 3458, 3521, 3637], "bonded_neighbours_Å": {"N79": "H161 1.02, Si43 1.70, Si67 1.71", "Ge85": "F160 1.70, F158 1.71, F157 1.71, F162 1.71", "N94": "H163 1.03, Si91 1.79, Si88 1.79", "N99": "H132 1.01, H159 1.01, Si72 1.70", "F162": "Ge85 1.71", "H163": "N94 1.03"}, "bader_charges_e": {"N79": -2.0, "Ge85": 2.66, "N94": -1.92, "N99": -1.69, "F162": -0.69, "H163": 0.42}, "gap_eV": {"r²SCAN+rVV10": 1.94, "HSE06-D3(BJ)": 2.94}, "dipole_e_Å": 0.3, "other_bonds_since_the_reactants": "Ge85–N148 parted"}, {"state": "the path's end", "is": "a minimum", "energy_eV": -0.96, "lengths_Å": {"Ge85–F162": 1.79, "N94–H163": 1.02, "F162–H163": 3.63, "Ge85–N94": 2.47, "Ge85–N79": 5.43, "Ge85–N99": 4.77}, "stiff_vibrations_per_cm": [1557, 3427, 3474, 3552, 3600], "bonded_neighbours_Å": {"N79": "H161 1.01, Si43 1.69, Si67 1.70", "Ge85": "F157 1.73, F158 1.75, F160 1.79, F162 1.79, N139 2.00", "N94": "H163 1.02, Si88 1.74, Si91 1.76", "N99": "H159 1.01, H132 1.02, Si72 1.72", "F162": "Ge85 1.79", "H163": "N94 1.02"}, "bader_charges_e": {"N79": -2.01, "Ge85": 2.62, "N94": -1.96, "N99": -1.66, "F162": -0.75, "H163": 0.47}, "gap_eV": {"r²SCAN+rVV10": 4.12, "HSE06-D3(BJ)": 4.82}, "dipole_e_Å": -0.43, "other_bonds_since_the_reactants": "Ge85–N139 formed, and Ge85–N148 parted"}, {"state": "the surface after the step", "is": "a minimum", "lengths_Å": {"N94–H163": 1.01}, "stiff_vibrations_per_cm": [1555, 3427, 3479, 3572, 3593], "bonded_neighbours_Å": {"N79": "H161 1.02, Si43 1.70, Si67 1.70", "N94": "H163 1.01, Si91 1.71, Si88 1.72", "N99": "H159 1.01, H132 1.01, Si72 1.70", "H163": "N94 1.01"}, "bader_charges_e": {"N79": -2.02, "N94": -1.98, "N99": -1.71, "H163": 0.43}, "gap_eV": {"r²SCAN+rVV10": 3.72, "HSE06-D3(BJ)": 4.16}, "band_edges_from_the_vacuum_eV": {"r²SCAN+rVV10": {"highest_filled": -4.27, "lowest_empty": -0.55}, "HSE06-D3(BJ)": {"highest_filled": -4.88, "lowest_empty": -0.72}}, "dipole_e_Å": 0.74}, {"state": "the leaving gas", "is": "a molecule of GeF₄", "lengths_Å": {"Ge85–F162": 1.69}, "bonded_neighbours_Å": {"Ge85": "F157 1.69, F162 1.69, F158 1.69, F160 1.69", "F162": "Ge85 1.69"}, "bader_charges_e": {"Ge85": 2.69, "F162": -0.67}, "homo_lumo_gap_eV": {"r²SCAN+rVV10": 8.15, "HSE06-D3(BJ)": 9.75}}]}, "structures": {"about": "Positions in Å of the reacting groups and the atoms that hold them, with the vacuum along +z. The minima and saddles are r²SCAN+rVV10's. The slab is periodic in its plane, so two bonded atoms may be printed a cell apart.", "the path's start": "Si43 1.52 2.22 10.09; Si67 2.69 -0.22 11.55; Si72 -1.16 2.42 11.55; N79 2.01 1.34 11.45; Ge85 1.26 3.02 14.59; Si88 3.91 3.98 13.03; Si91 1.18 5.20 12.95; N94 2.22 3.87 13.22; N99 -0.19 2.28 13.05; H132 -0.94 2.17 13.74; N139 4.50 4.73 14.53; N148 0.30 4.88 14.48; F157 2.27 3.55 15.95; F158 -0.01 2.38 15.66; H159 0.27 1.37 12.97; F160 2.07 1.42 14.46; H161 2.23 1.97 12.22; F162 3.12 6.52 15.50; H163 3.75 5.79 15.07", "saddle 1": "Si43 1.50 2.21 10.09; Si67 2.69 -0.23 11.54; Si72 -1.16 2.42 11.56; N79 2.00 1.32 11.44; Ge85 2.04 2.84 15.07; Si88 4.08 4.07 13.12; Si91 1.09 5.25 13.10; N94 2.36 4.11 13.76; N99 -0.15 2.47 12.95; H132 -0.62 2.87 13.75; N139 4.81 4.80 14.47; N148 0.05 5.30 14.45; F157 3.46 2.48 15.99; F158 0.61 2.80 16.01; H159 0.30 1.59 13.19; F160 1.92 1.23 14.43; H161 2.18 1.90 12.24; F162 2.38 4.85 16.01; H163 2.50 4.82 14.86", "saddle 2": "Si43 1.50 2.21 10.09; Si67 2.69 -0.24 11.54; Si72 -1.17 2.40 11.56; N79 2.03 1.33 11.45; Ge85 1.85 2.20 15.88; Si88 3.97 4.05 13.10; Si91 1.14 5.27 13.10; N94 2.27 4.00 13.67; N99 -0.22 2.32 12.98; H132 -0.20 3.14 13.57; N139 4.67 4.83 14.46; N148 0.20 5.47 14.52; F157 1.75 1.13 17.21; F158 0.25 2.79 15.81; H159 0.67 1.86 12.92; F160 2.44 1.18 14.67; H161 2.42 1.95 12.16; F162 2.93 3.40 16.46; H163 2.40 4.47 14.58", "the path's end": "Si43 1.50 2.21 10.09; Si67 2.69 -0.24 11.54; Si72 -1.16 2.41 11.57; N79 2.00 1.30 11.42; Ge85 3.19 4.25 15.82; Si88 3.93 4.02 12.98; Si91 1.09 5.26 13.11; N94 2.27 4.03 13.53; N99 -0.15 2.38 12.96; H132 -0.45 2.98 13.73; N139 4.62 4.72 14.50; N148 0.02 5.17 14.43; F157 4.14 4.44 17.26; F158 1.61 3.80 16.43; H159 0.17 1.47 13.28; F160 3.62 2.54 15.53; H161 1.96 1.83 12.28; F162 2.70 5.97 15.68; H163 1.84 3.11 13.61"}, "notes_on_the_results": {"doubts": ["The search met a form of the surface 0.39 eV below the one that it began from, and energies count from the lower. A state that doesn't share that form may be too high by about as much.", "By intermediate 1, Ge85–N148 parted too. The equation doesn't show that, and the energies include it.", "At the path's end what is to leave is still bonded to an overfull atom (Ge85–N139). No sound way on from there was found, so a higher saddle may follow."]}, "run_times": ["search for the lowest product with the learned potential PET-MAD and D3(BJ), 5 runs (159 to 163 atoms): 429 to 682 s each on 16 vCPUs (AMD EPYC, Intel Xeon).", "relaxations with the learned potential PET-MAD and D3(BJ) (161 atoms): 1,100 s on 8 vCPUs (AMD EPYC).", "search for the step's paths with the learned potential PET-MAD and D3(BJ) (163 atoms): 1,883 s on 16 vCPUs (AMD EPYC).", "starts for a second search with the learned potential PET-MAD and D3(BJ) (163 atoms): 385 s on 8 vCPUs (Intel Xeon).", "searches for saddles and their ends with a learned potential, and not DFT (163 atoms): 106 s on one shared H100.", "single points on a second search's paths with the learned potential PET-MAD and D3(BJ) (163 atoms): 343 s on 4 vCPUs (AMD EPYC).", "first guesses at the step's saddles with the learned potential PET-MAD and D3(BJ) (163 atoms): 342 s on 16 vCPUs (Intel Xeon).", "relaxations with a learned potential, and not DFT (158 atoms): 37 s on one shared H100.", "checks of the proposed structures with the learned potential PET-MAD and D3(BJ) (163 atoms): 62 s on 8 vCPUs (AMD EPYC).", "search for adsorbed complexes with the learned potential PET-MAD and D3(BJ) (163 atoms): 1,141 s on 16 vCPUs (Intel Xeon).", "single points of a molecule or a capped cluster in HSE06-D3(BJ), ωB97M-V, r²SCAN+rVV10, in a triple-zeta basis, in PySCF, 6 runs (31 to 36 atoms): 296 to 520 s each on 16 vCPUs (AMD EPYC, Intel Xeon).", "single points of a molecule or a capped cluster in HSE06-D3(BJ), ωB97M-V, r²SCAN+rVV10, in a triple-zeta basis, in PySCF, 2 runs (2 to 5 atoms): 10 to 34 s each on 8 vCPUs (AMD EPYC)."]}